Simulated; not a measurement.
{"reaction": "[Sb(C₆H₆O₇)(OH)(H₂O)] ⇌ [Sb(C₆H₄O₇)(H₂O)₂]⁻ + H⁺", "what": "Loss of a proton from Sb(III) with 1 × citrate, at a net charge of 0", "ligand": {"name": "citrate", "as_a_neutral_molecule": "C₆H₈O₇", "SMILES_without_its_movable_protons,_and_with_its_donors_numbered": "[O-:1]C(CC([O-:4])=[O:5])(CC([O-:6])=[O:7])C([O-:2])=[O:3]"}, "about": "An equilibrium in water at 25 °C and infinite dilution, of the sort that decides what wet etches, cleans and polishes dissolve and keep in solution. A complex here has one central atom, and is given in its lowest form found, with whatever number of bound waters that has. Ions and ligands are crossed to fill series, so many of these species would really precipitate, polymerise or react further, or form too slowly to be seen, and none of that is considered.", "series": ["Loss of a proton from M(III) with 1 × citrate, at a net charge of 0", "Loss of a proton from Sb(III) with 1 × L, at a net charge of 0", "Loss of a proton from Sb(III) with n × citrate, at a net charge of 0", "Loss of a proton from Sb(III) with 1 × citrate, at a net charge of q"], "method": {"solvent": "There are two models of the water, both inside a continuum. The fuller one gives each solute 12 explicit outer waters, beyond any that are bound to its centre. The other has no outer waters. The continuum has no hydrogen bonds, and hydrates small or highly charged ions too weakly, so without outer waters a reaction that neutralises charge is often too favourable by many powers of ten.", "structures": "The learned potential OrbMol-v2, with a cheap continuum and corrections from DFT, searched the number of bound waters, the donors, the protons' places, the shape and the conformation. The lowest forms were then relaxed in B3LYP-D4 by PySCF, in C-PCM water with SMD's radii, with def2-SVP on H to F, def2-TZVP on heavier atoms (less the main groups' f functions), and diffuse functions on N, chalcogens and halogens. They were ranked by their free energy in ωB97M-V, the main method, less 8 kJ/mol for each bound water, which is our estimate of its gain from outer waters. The lowest was given outer waters, as were any close second and any likely form with one or two more bound waters, which may last only among outer ones. The lowest of those was then taken, by that method and the potential's vibrations, or by DFT's own where those were in doubt. It's used in every method. The model with no outer waters uses the form from which that cluster was begun, which needn't be its own lowest. Except under its clusters, a species is described below as it is with no outer waters.", "outer_waters": "The learned potential searched about 250 arrangements of the outer waters on that form, and B3LYP-D4 relaxed the whole of the likeliest cluster in which the solute keeps its protons and ligands. Its vibrations are from one-sided differences of DFT's forces, less the potential's estimate of their anharmonic error. A solute X has the chemical potential of X(H₂O)₁₂, less that of (H₂O)₁₂ at a twelfth of the liquid's concentration. One minimum so stands for the liquid's many arrangements. Bound waters may come off as it relaxes, which leaves more than 12 outer ones, and those further ones are subtracted at water's own chemical potential. The solute's conformation isn't searched again among the waters, so it may keep an inner hydrogen bond that they would really open. A free ligand, or an ion with only water's ligands, usually has the mean of two or three independent searches. Any CCSD(T) value with outer waters is ωB97M-V's, plus what CCSD(T) changes in the reaction without them, in which each proton is for this counted as H₃O⁺ less H₂O. There is none if a species has another form among the waters.", "free_energies": "All methods share the terms for nuclear motion: a rigid rotor with B3LYP-D4's unscaled harmonic vibrations, from differences of its forces, with Grimme's free-rotor entropy for modes under about 100 cm⁻¹. Small imaginary wavenumbers, which waters' nearly free turns often give, count as real. The terms include the spin's multiplicity and the symmetry number, which for a complex and its clusters is that of its donors on the nearest ideal polyhedron, halved if it's chiral and its ligand isn't. A linear complex has the whole molecule's, if that is larger. Other forms, conformers and orbital degeneracy aren't counted. Solutes are at 1 mol/L, and water is the pure liquid.", "energies": "Final energies are single points by PySCF, in the def2-TZVPD basis with density fitting, in SMD's continuum of water at 25 °C, with SMD18's radii for Br and I and at least 2 Å for each metal. Elements past Kr have def2's scalar-relativistic core potentials, and there is no other relativity, no spin–orbit coupling and no counterpoise correction. The second continuum is C-PCM, with 1.2 times the van der Waals radii (1.32 Å for H, and at least 2.4 Å for metals) and no surface tensions. The values in a vacuum are on the same structures. There most ions with two or more negative charges don't bind their last electrons, which only the basis holds in.", "water": "With outer waters, a water molecule's chemical potential is the step from (H₂O)₁₂ to (H₂O)₁₃, by the means of about 16 searches of each. Without them, it's that of one molecule in the continuum, at 55.34 mol/L.", "protons": "With outer waters, the proton's chemical potential is calculated, as the step from (H₂O)₁₂ to H⁺(H₂O)₁₂. Without them it isn't calculated: its hydration free energy is −1112.5 kJ/mol, which Tissandier and colleagues derived from measurements (as given by Kelly, Cramer and Truhlar, J. Phys. Chem. B 111, 408).", "properties": "Charges, spins and Wiberg's bond orders are of ωB97M-V's orbitals in SMD, in intrinsic atomic orbitals that are built on the free atoms' Hartree–Fock orbitals. The frontier levels are that calculation's too, where the lowest empty one is often a diffuse state, and the dipole is about the centre of mass.", "tests": "Of 464 species that were searched again with twice the starts, 13 came out over 14 kJ/mol lower with outer waters, which is 2.5 powers of ten in a constant, and 13 as much higher. The largest fall was 25 kJ/mol. Of 925 searches of outer waters on ions that had several, 1 ended over 25 kJ/mol above their middle one, or the lower of two. Such a stray is left out, but wouldn't be noticed in a complex with a ligand, which nearly always has only one. In 189 reactions with no outer waters, ωB97M-V/def2-QZVPPD was 2.9 kJ/mol from the main method on average (4.2% of their free energies' mean size). In 189 reactions with no outer waters, ωB97M-V by Psi4 was 0.9 kJ/mol from the main method on average (1.3% of their free energies' mean size).", "runs": "The runs below include those on rival forms, whose warnings needn't apply to the forms that are used."}, "results": [{"model": "with 12 outer waters", "equation": "[Sb(C₆H₆O₇)(OH)(H₂O)] ⇌ [Sb(C₆H₄O₇)(H₂O)₂]⁻ + H⁺", "known_error": "Against 183 pKa values of complexes and oxoacids that were measured, or follow from measured constants, ωB97M-V's values with 12 outer waters were 1.6 powers of ten off on average (26% of their mean size), with a mean error of −0.3. The other methods' average misses were: PBE0-D3(BJ) 2.2, r²SCAN-D4 2.6, CCSD(T) 2.1 (on 81). Between like-charged cases that differ only in the ion or the ligand, the 1548 changes were off by 55% of their measured mean size, and 90% of the 1221 of a power of ten or more had the right sign. Within one oxidation state, the 563 changes were off by 80% of their measured mean size, and 85% of the 362 of a power of ten or more had the right sign. The check of ωB97M-V, whose marks were 2 powers of ten, 50% and 85%, was missed. For the 50 with this case's charges, the mean error was −1.0, with a standard deviation of 2.2. For the 2 with this ion, the mean error was +0.8. For the 13 with this ligand, the mean error was −0.9, with a standard deviation of 1.4.", "scatter": "Independent searches of one solute's outer waters scatter by about 6 kJ/mol, which here is a standard deviation of about 1.4 in the value.", "pKa": {"ωB97M-V": 5.7, "PBE0-D3(BJ)": 4.1, "r²SCAN-D4": 3.9}, "agreement": "The 3 methods agree in sign, and span 1.8, or 32% of ωB97M-V's value. They share the structures and the model of the water, whose errors aren't in that spread."}, {"model": "with no outer waters", "equation": "[Sb(C₆H₆O₇)(OH)] + H₂O ⇌ [Sb(C₆H₄O₇)(H₂O)₂]⁻ + H⁺", "known_error": "Against 184 pKa values of complexes and oxoacids that were measured, or follow from measured constants, ωB97M-V's values with no outer waters were 3.7 powers of ten off on average (61% of their mean size), with a mean error of −1.6. The other methods' average misses were: PBE0-D3(BJ) 3.7, r²SCAN-D4 3.6, LC-ωPBE-D3(BJ) 3.8, CCSD(T) 4.3 (on 98). Between like-charged cases that differ only in the ion or the ligand, the 1583 changes were off by 91% of their measured mean size, and 87% of the 1256 of a power of ten or more had the right sign. Within one oxidation state, the 564 changes were off by 118% of their measured mean size, and 85% of the 363 of a power of ten or more had the right sign. The check of ωB97M-V, whose marks were 2 powers of ten, 50% and 85%, was missed. For the 51 with this case's charges, the mean error was −1.4, with a standard deviation of 3.9. For the 2 with this ion, the mean error was −1.4. For the 13 with this ligand, the mean error was −1.4, with a standard deviation of 2.1.", "pKa": {"ωB97M-V": 5.5, "PBE0-D3(BJ)": 7.2, "r²SCAN-D4": 5.6, "LC-ωPBE-D3(BJ)": 8.4}, "agreement": "The 4 methods agree in sign, and span 2.9, or 53% of ωB97M-V's value. They share the structures and the model of the water, whose errors aren't in that spread.", "in_another_continuum": {"ωB97M-V in C-PCM": 5.7}}], "free_energy's_parts_kJ_per_mol": {"ωB97M-V energy in a vacuum": 1399.0, "ωB97M-V SMD solvation": -233.3, "the protons' cited hydration": -1112.5, "B3LYP-D4 nuclear motion, with spin and symmetry": -22.0, "total with no outer waters": 31.2, "ωB97M-V change to the model with outer waters": 1.1, "total with 12 outer waters": 32.3}, "species": [{"species": "[Sb(C₆H₆O₇)(OH)]", "spin": "singlet", "coordination_number": 4, "shape": "distorted seesaw", "opposite_each_other": ["OH and carboxyl O (like atom 4) of C₆H₆O₇"], "bonds_to_the_centre": [{"donor": "alcohol O of C₆H₆O₇", "B3LYP-D4_lengths_Å": [2.018], "ωB97M-V_bond_orders": [0.65]}, {"donor": "carboxyl O (like atom 2) of C₆H₆O₇", "B3LYP-D4_lengths_Å": [2.094], "ωB97M-V_bond_orders": [0.53]}, {"donor": "carboxyl O (like atom 4) of C₆H₆O₇", "B3LYP-D4_lengths_Å": [2.892], "ωB97M-V_bond_orders": [0.07]}, {"donor": "OH", "B3LYP-D4_lengths_Å": [1.998], "ωB97M-V_bond_orders": [0.76]}], "ωB97M-V_charges_e": {"Sb": 1.68, "C₆H₆O₇": -1.14, "OH": -0.54}, "the_ligands'_movable_protons_are_on": {"carboxyl O (like atom 4)": 2}, "most_positive_proton": {"on": "O", "ωB97M-V_charge_e": 0.433, "B3LYP-D4_bond_length_Å": 0.977}, "ωB97M-V_levels_eV": {"highest filled": -10.209, "lowest empty": 0.39}, "ωB97M-V_dipole_D": 8.15, "ωB97M-V_SMD_solvation_energy_kJ_per_mol": -127.5, "B3LYP-D4_zero_point_energy_kJ_per_mol": 375.6, "symmetry_number": 0.5, "searched": {"relaxations by the learned potential": 308, "constitutions ranked by DFT": 32, "forms that DFT began to relax": 9}, "other_forms": [{"form": "[Sb(C₆H₆O₇)(OH)(H₂O)]", "spin": "singlet", "shape": "seesaw", "donors": {"alcohol O of C₆H₆O₇": 1, "carboxyl O (like atom 2) of C₆H₆O₇": 1, "OH": 1, "H₂O": 1}, "the_ligands'_movable_protons_are_on": {"carboxyl O (like atom 4)": 2}, "free_energy_above_it_with_no_outer_waters_kJ_per_mol": {"ωB97M-V": 14.8, "PBE0-D3(BJ)": 11.2, "r²SCAN-D4": 8.3, "LC-ωPBE-D3(BJ)": 15.9}}, {"form": "[Sb(C₆H₅O₇)(H₂O)]", "spin": "singlet", "shape": "seesaw", "donors": {"alcohol O of C₆H₅O₇": 1, "carboxyl O (like atom 4) of C₆H₅O₇": 1, "carboxyl O (like atom 2) of C₆H₅O₇": 1, "H₂O": 1}, "the_ligands'_movable_protons_are_on": {"carboxyl O (like atom 4)": 1}, "free_energy_above_it_with_no_outer_waters_kJ_per_mol": {"ωB97M-V": 8.4, "PBE0-D3(BJ)": 5.4, "r²SCAN-D4": 6.2, "LC-ωPBE-D3(BJ)": 7.2}}], "B3LYP-D4_harmonic_wavenumbers_cm⁻¹": "27 42 55 77 94 108 116 156 189 234 235 257 282 303 310 357 421 484 493 497 543 552 563 578 611 632 658 677 694 818 850 878 919 936 941 945 1078 1089 1153 1174 1194 1212 1253 1287 1307 1331 1376 1385 1416 1421 1708 1732 1743 3067 3070 3119 3128 3637 3688 3691", "B3LYP-D4_atoms_Å": "Sb 0.000 0.000 0.000; O -1.430 -0.263 1.399; C -2.569 -0.989 0.984; C -2.534 -2.404 1.593; C -1.298 -3.195 1.254; O -0.391 -2.816 0.530; O -1.288 -4.391 1.837; C -3.824 -0.268 1.493; C -3.973 1.138 0.973; O -3.421 1.584 -0.019; O -4.815 1.862 1.709; C -2.622 -1.113 -0.568; O -1.553 -0.714 -1.210; O -3.596 -1.588 -1.134; H -3.412 -2.989 1.279; H -2.589 -2.322 2.690; H -3.810 -0.245 2.592; H -4.730 -0.822 1.199; O -0.512 1.901 -0.342; H -0.473 -4.872 1.594; H -4.916 2.751 1.317; H -1.483 2.000 -0.266", "forms_compared_with_outer_waters": {"about": "Each is from its own search, and as DFT left it. Their free energies are by ωB97M-V and the learned potential's vibrations, and are unsure by about 10 kJ/mol. ", "forms": [{"form": "[Sb(C₆H₆O₇)(OH)(H₂O)]", "spin": "singlet", "shape": "square pyramidal", "donors": {"alcohol O of C₆H₆O₇": 1, "carboxyl O (like atom 4) of C₆H₆O₇": 1, "carboxyl O (like atom 2) of C₆H₆O₇": 1, "OH": 1, "H₂O": 1}, "the_ligands'_movable_protons_are_on": {"carboxyl O (like atom 4)": 2}, "free_energy_kJ_per_mol": 0}, {"form": "[Sb(C₆H₆O₇)(OH)(H₂O)]", "spin": "singlet", "shape": "seesaw", "donors": {"alcohol O of C₆H₆O₇": 1, "carboxyl O (like atom 2) of C₆H₆O₇": 1, "OH": 1, "H₂O": 1}, "the_ligands'_movable_protons_are_on": {"carboxyl O (like atom 4)": 2}, "free_energy_kJ_per_mol": 13}, {"form": "[Sb(C₆H₆O₇)(OH)(H₂O)₂]", "spin": "singlet", "shape": "square pyramidal", "donors": {"alcohol O of C₆H₆O₇": 1, "carboxyl O (like atom 2) of C₆H₆O₇": 1, "OH": 1, "H₂O": 2}, "the_ligands'_movable_protons_are_on": {"carboxyl O (like atom 4)": 2}, "free_energy_kJ_per_mol": 25}]}, "its_clusters_with_outer_waters": [{"its_form_in_this_cluster": {"form": "[Sb(C₆H₆O₇)(OH)(H₂O)]", "spin": "singlet", "shape": "square pyramidal", "donors": {"alcohol O of C₆H₆O₇": 1, "carboxyl O (like atom 4) of C₆H₆O₇": 1, "carboxyl O (like atom 2) of C₆H₆O₇": 1, "OH": 1, "H₂O": 1}, "the_ligands'_movable_protons_are_on": {"carboxyl O (like atom 4)": 2}}, "hydrogen_bonds_given_to_the_outer_waters": 3, "hydrogen_bonds_taken_from_them": 8, "ωB97M-V_charge_on_them_e": -0.07, "B3LYP-D4_bonds_to_the_centre_Å": {"alcohol O of C₆H₆O₇": [2.029], "carboxyl O (like atom 2) of C₆H₆O₇": [2.163], "carboxyl O (like atom 4) of C₆H₆O₇": [2.837], "OH": [2.038], "H₂O": [2.466]}, "ωB97M-V_chemical_potential_less_that_with_no_outer_waters_kJ_per_mol": -17.0}], "the_first_cluster's_B3LYP-D4_atoms_Å": "Sb 0.000 0.000 0.000; O -1.895 0.093 0.719; C -2.855 -0.766 0.135; C -3.146 -1.940 1.087; C -1.940 -2.745 1.503; O -0.782 -2.458 1.180; O -2.238 -3.768 2.261; C -4.148 0.030 -0.078; C -4.003 1.204 -1.015; O -3.059 1.337 -1.795; O -4.994 2.059 -0.946; C -2.353 -1.331 -1.224; O -1.100 -1.110 -1.496; O -3.101 -1.973 -1.954; H -3.887 -2.627 0.650; H -3.597 -1.542 2.011; H -4.520 0.390 0.892; H -4.933 -0.622 -0.494; O -0.333 1.673 -1.117; H -1.420 -4.302 2.576; H -4.883 2.830 -1.621; H -1.248 1.606 -1.469; O -1.105 4.102 -0.194; H -0.393 4.683 0.112; H -0.662 3.263 -0.481; O -2.653 1.174 -4.582; H -2.957 1.272 -3.659; H -1.895 0.545 -4.505; O 1.579 -3.863 1.591; H 2.182 -3.284 2.081; H 0.798 -3.302 1.386; O -0.407 -0.425 -4.159; H 0.207 0.323 -3.990; H -0.625 -0.756 -3.263; O -2.264 4.909 -2.607; H -1.782 4.394 -3.302; H -1.843 4.654 -1.754; O -1.041 3.446 -4.594; H -1.661 2.683 -4.677; H -0.225 3.031 -4.238; O 0.258 1.441 1.984; H 1.002 2.059 1.889; H -0.567 1.993 2.100; O 0.466 -0.965 3.551; H 0.426 -0.078 3.143; H 0.112 -1.550 2.861; O -4.794 4.036 -2.572; H -3.847 4.361 -2.607; H -5.005 3.763 -3.478; O -0.242 -5.150 3.153; H -0.319 -6.087 2.914; H 0.545 -4.812 2.656; O 1.000 1.906 -3.447; H 1.951 2.060 -3.343; H 0.624 1.851 -2.530; O -2.164 2.573 1.909; H -1.943 3.213 1.197; H -2.320 1.725 1.437"}, {"species": "[Sb(C₆H₄O₇)(H₂O)₂]⁻", "spin": "singlet", "coordination_number": 5, "shape": "irregular, and nearest to square pyramidal", "opposite_each_other": ["H₂O and carboxyl O (like atom 2) of C₆H₄O₇", "H₂O and carboxyl O (like atom 4) of C₆H₄O₇"], "bonds_to_the_centre": [{"donor": "alcohol O of C₆H₄O₇", "B3LYP-D4_lengths_Å": [2.003], "ωB97M-V_bond_orders": [0.65]}, {"donor": "carboxyl O (like atom 2) of C₆H₄O₇", "B3LYP-D4_lengths_Å": [2.135], "ωB97M-V_bond_orders": [0.48]}, {"donor": "carboxyl O (like atom 4) of C₆H₄O₇", "B3LYP-D4_lengths_Å": [2.186], "ωB97M-V_bond_orders": [0.43]}, {"donor": "H₂O", "B3LYP-D4_lengths_Å": [2.452, 2.511], "ωB97M-V_bond_orders": [0.25, 0.21]}], "ωB97M-V_charges_e": {"Sb": 1.66, "C₆H₄O₇": -2.83, "H₂O, on average": 0.09}, "most_positive_proton": {"on": "O", "ωB97M-V_charge_e": 0.43, "B3LYP-D4_bond_length_Å": 0.972}, "ωB97M-V_levels_eV": {"highest filled": -9.572, "lowest empty": 0.734}, "ωB97M-V_dipole_D": 21.52, "ωB97M-V_SMD_solvation_energy_kJ_per_mol": -391.6, "B3LYP-D4_zero_point_energy_kJ_per_mol": 405.2, "symmetry_number": 0.5, "searched": {"relaxations by the learned potential": 308, "constitutions ranked by DFT": 32, "forms that DFT began to relax": 9}, "other_forms": [{"form": "[Sb(C₆H₅O₇)(OH)(H₂O)]⁻", "spin": "singlet", "shape": "square pyramidal", "donors": {"alcohol O of C₆H₅O₇": 1, "carboxyl O (like atom 4) of C₆H₅O₇": 1, "carboxyl O (like atom 2) of C₆H₅O₇": 1, "H₂O": 1, "OH": 1}, "the_ligands'_movable_protons_are_on": {"carboxyl O (like atom 4)": 1}, "free_energy_above_it_with_no_outer_waters_kJ_per_mol": {"ωB97M-V": -2.8, "PBE0-D3(BJ)": -5.5, "r²SCAN-D4": -4.0, "LC-ωPBE-D3(BJ)": -5.5}}, {"form": "[Sb(C₆H₅O₇)(OH)]⁻", "spin": "singlet", "shape": "seesaw", "donors": {"alcohol O of C₆H₅O₇": 1, "carboxyl O (like atom 4) of C₆H₅O₇": 1, "carboxyl O (like atom 2) of C₆H₅O₇": 1, "OH": 1}, "the_ligands'_movable_protons_are_on": {"carboxyl O (like atom 4)": 1}, "free_energy_above_it_with_no_outer_waters_kJ_per_mol": {"ωB97M-V": -7.4, "PBE0-D3(BJ)": -9.9, "r²SCAN-D4": -6.7, "LC-ωPBE-D3(BJ)": -11.2}}], "B3LYP-D4_harmonic_wavenumbers_cm⁻¹": "28 32 51 76 99 113 117 129 137 174 185 201 208 235 245 267 287 292 320 324 384 401 413 433 501 528 547 572 590 617 623 698 712 728 822 850 906 920 922 942 944 1072 1091 1180 1204 1254 1299 1324 1338 1350 1386 1391 1423 1559 1560 1602 1636 1692 3058 3066 3113 3116 3122 3736 3788 3818", "B3LYP-D4_atoms_Å": "Sb 0.000 0.000 0.000; O 1.060 1.684 -0.228; C 2.386 1.434 -0.665; C 3.268 2.579 -0.177; C 3.343 2.750 1.348; O 3.925 3.784 1.763; O 2.854 1.855 2.104; C 2.376 1.339 -2.206; C 1.398 0.347 -2.838; O 1.499 0.118 -4.048; O 0.466 -0.223 -2.124; C 2.908 0.079 -0.116; O 1.979 -0.756 0.262; O 4.102 -0.202 -0.118; H 2.897 3.519 -0.614; H 4.296 2.445 -0.549; H 3.379 1.112 -2.595; H 2.099 2.331 -2.600; O -1.704 1.751 -0.579; O 0.503 0.620 2.319; H -1.353 2.644 -0.420; H -2.502 1.684 -0.028; H 1.361 1.133 2.239; H -0.151 1.241 2.680", "forms_compared_with_outer_waters": {"about": "Each is from its own search, and as DFT left it. Their free energies are by ωB97M-V and the learned potential's vibrations, and are unsure by about 10 kJ/mol. ", "forms": [{"form": "[Sb(C₆H₄O₇)(H₂O)₂]⁻", "spin": "singlet", "shape": "square pyramidal", "donors": {"alcohol O of C₆H₄O₇": 1, "carboxyl O (like atom 4) of C₆H₄O₇": 1, "carboxyl O (like atom 2) of C₆H₄O₇": 1, "H₂O": 2}, "free_energy_kJ_per_mol": 0}, {"form": "[Sb(C₆H₅O₇)(OH)(H₂O)]⁻", "spin": "singlet", "shape": "square pyramidal", "donors": {"alcohol O of C₆H₅O₇": 1, "carboxyl O (like atom 4) of C₆H₅O₇": 1, "carboxyl O (like atom 2) of C₆H₅O₇": 1, "H₂O": 1, "OH": 1}, "the_ligands'_movable_protons_are_on": {"carboxyl O (like atom 4)": 1}, "free_energy_kJ_per_mol": 2}]}, "its_clusters_with_outer_waters": [{"hydrogen_bonds_given_to_the_outer_waters": 3, "hydrogen_bonds_taken_from_them": 5, "ωB97M-V_charge_on_them_e": -0.08, "B3LYP-D4_bonds_to_the_centre_Å": {"alcohol O of C₆H₄O₇": [2.01], "carboxyl O (like atom 2) of C₆H₄O₇": [2.185], "carboxyl O (like atom 4) of C₆H₄O₇": [2.253], "H₂O": [2.364, 2.37]}, "ωB97M-V_chemical_potential_less_that_with_no_outer_waters_kJ_per_mol": -13.9}], "the_first_cluster's_B3LYP-D4_atoms_Å": "Sb 0.000 0.000 0.000; O 1.157 1.619 0.280; C 2.485 1.469 -0.187; C 3.389 2.366 0.656; C 3.433 2.028 2.149; O 4.055 2.828 2.896; O 2.865 0.971 2.564; C 2.525 1.871 -1.676; C 1.524 1.183 -2.603; O 1.663 1.357 -3.828; O 0.556 0.467 -2.133; C 2.959 -0.005 -0.074; O 2.001 -0.878 0.036; O 4.147 -0.309 -0.154; H 3.054 3.408 0.548; H 4.421 2.330 0.275; H 3.530 1.727 -2.100; H 2.307 2.950 -1.740; O -1.641 1.661 0.371; O 0.391 -0.052 2.337; H -1.336 2.450 0.893; H -2.290 1.195 0.973; H 1.291 0.373 2.404; H -0.226 0.552 2.853; O -1.134 1.571 3.767; H -0.548 1.705 4.550; H -1.102 2.410 3.247; O -0.751 -3.550 0.352; H -0.984 -4.488 0.292; H 0.181 -3.535 0.692; O -3.121 0.331 2.185; H -2.819 -0.609 2.140; H -2.597 0.706 2.921; O 2.555 -0.057 5.056; H 2.781 0.364 4.187; H 2.091 -0.881 4.800; O -0.231 0.263 -5.494; H 0.429 0.636 -4.858; H -0.886 -0.175 -4.930; O 0.751 1.827 5.739; H 0.557 1.815 6.688; H 1.389 1.077 5.577; O 1.207 5.046 2.537; H 1.592 4.649 3.362; H 1.878 4.895 1.854; O 2.337 3.913 4.744; H 1.767 3.208 5.126; H 3.017 3.437 4.212; O 1.796 -3.324 1.340; H 2.017 -2.488 0.874; H 1.609 -3.043 2.262; O -1.054 3.708 2.042; H -1.769 4.358 2.111; H -0.206 4.216 2.180; O -2.228 -2.279 2.284; H -1.702 -2.721 1.570; H -1.643 -2.288 3.057; O 1.091 -2.222 3.842; H 0.358 -2.656 4.304; H 0.682 -1.485 3.327"}], "run_times": ["a search by a learned potential (OrbMol-v2, with a cheap continuum), with single points and forces by B3LYP-D4 in C-PCM water in PySCF, 2 runs (30 to 31 atoms): 874 to 897 s each on 16 vCPUs (AMD EPYC).", "relaxation of the likeliest forms by B3LYP-D4 in C-PCM water, in PySCF, 2 runs (27 to 28 atoms): 939 to 1,106 s each on 16 vCPUs (AMD EPYC).", "a search by a learned potential (OrbMol-v2, with a cheap continuum), with single points by B3LYP-D4 in C-PCM water in PySCF (3 atoms): 18 s on 8 vCPUs (AMD EPYC).", "relaxation of the likeliest forms by B3LYP-D4 in C-PCM water, in PySCF (3 atoms): 17 s on 4 vCPUs (AMD EPYC).", "vibrations by B3LYP-D4 in C-PCM water, in PySCF (3 atoms): 5 s on 4 vCPUs (AMD EPYC).", "def2-TZVPD single points in PySCF, in four functionals in SMD water, and in ωB97M-V also in C-PCM and a vacuum (3 atoms): 11 s on 4 vCPUs (AMD EPYC).", "def2-TZVPD single points in PySCF, in four functionals in SMD water, and in ωB97M-V also in C-PCM and a vacuum, 8 runs (21 to 27 atoms): 454 to 1,098 s each on 8 vCPUs (AMD EPYC, Intel Xeon).", "vibrations by B3LYP-D4 in C-PCM water, in PySCF, 6 runs (21 to 25 atoms): 585 to 1,291 s each on 16 vCPUs (AMD EPYC).", "a search for forms with more bound waters by a learned potential (OrbMol-v2, with a cheap continuum), with single points by B3LYP-D4 in C-PCM water in PySCF (28 atoms): 134 s on 8 vCPUs (AMD EPYC).", "a search of outer waters by a learned potential (OrbMol-v2, with a cheap continuum), 5 runs (58 to 64 atoms): 784 to 1,332 s each on 32 vCPUs (AMD EPYC, Intel Xeon).", "relaxation with outer waters by B3LYP-D4 in C-PCM water, in PySCF, 5 runs (58 to 64 atoms): 888 to 1,660 s each on 32 vCPUs (AMD EPYC, Intel Xeon).", "def2-TZVPD single points in PySCF, in three functionals in SMD water, 4 runs (58 to 61 atoms): 1,082 to 1,675 s each on 32 vCPUs (AMD EPYC, Intel Xeon).", "def2-TZVPD single points in PySCF, in three functionals in SMD water (64 atoms): 945 s on 60 vCPUs (AMD EPYC).", "vibrations with outer waters by B3LYP-D4 in C-PCM water, in PySCF, 6 runs (58 to 60 atoms): 2,518 to 3,791 s each on 32 vCPUs (AMD EPYC, Intel Xeon)."]}